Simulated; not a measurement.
{"property": "the formation energy and dipole of a step, from a vicinal face", "crystal": "fcc Rh", "terrace": "(100)", "step": "the step along [011]", "vicinal_face": "(5 -1 1)", "PBEsol_sizes_ang": {"terraces' width": 6.67, "step's period": 2.67, "step's height": 1.89}, "series": ["The step along [011] on Rh(100), by the terraces' width", "The step along [011] between (100) terraces, on the (5 -1 1) faces of fcc crystals, by the crystal"], "method": "Plane-wave PAW DFT in VASP 6.6.1, in r²SCAN+rVV10, PBEsol, RPBE and LDA, with the dataset Rh (made for PBE), a cutoff of 400 eV and 0.3 eV of first-order Methfessel–Paxton smearing, from which the energies are extrapolated to none. In rVV10, b is 11.95. PBEsol relaxed the atoms, keeping their symmetry, until no force passed 0.009 eV/Å, with rough real-space projectors and 48 k-points in the whole zone. Each method's energy is a single point on that structure, stretched to the method's own bulk lattice, on 208 k-points in PBEsol and as dense a mesh in the others. Each slab's energy includes a small correction for the truncation of its Ewald sum. The runs have no spin. There is no spin–orbit, zero-point or thermal term. No reconstruction was tried, though some real faces and edges have one.", "definitions": "A vicinal face is a regular staircase of terraces and steps, each one layer high. The step's energy is the face's energy less that of its terraces, for each period or length of step, so it includes the steps' interaction at this spacing. The terraces' part is read from a straight line through the energies of relaxed flat slabs of 4 to 14 layers, whose single points have 1764 k-points, at as many Rh atoms for the area projected on the terrace. That fit, and the mean that gives the terrace's work function, weight the thicker slabs more. The dipole is the fall in the work function from the flat terrace's, times the face's area for each period of step and the vacuum's permittivity, and is positive with its positive end outward. Each slab was cut from the bulk crystal with a centre of inversion, so that its two faces are alike, and no atom is held. Lengths are in Å, and atoms are listed from the outermost in. Neighbours are those within 3.20 Å as cut. An atom's move and the mean change in its distances to them are from the slab as cut. Its d centre is the mean energy of its filled d states, relative to the Fermi level.", "known_errors": "This method missed our check against 13 measured step energies, some of which are free energies at high temperature. r²SCAN+rVV10's median error was 17% (PBEsol 11%, LDA 14%, RPBE 41%), within our mark of 20%, but only 61% of clearly different pairs came in the right order, where we asked for 80%. Its eight values on Cu, Ag, Pt and Pb were all within 20%, and two on TiN(100) within 31%. On Nb(110) it was five times the measured value, whose surface probably held oxygen. Its dipoles were 28% under the measured one on Cu(111), and 76% under on Pt(111). In PBEsol tests, steps' energies on Cu(111), Cu(100), Ru(0001), Mo(110) and Ir(111) stayed within ±1.5% in slabs 16 to 24 Å thick. Al's were up to 17% higher at 18 Å than at 24 Å with a denser k-mesh and wider smearing, and their dipoles were up to 3.5 times as large, or of the other sign. From 24 to 36 Å, four of Al's then stayed within ±3%, though their dipoles still moved by 10 to 28%. One on Ir(110) varied by ±9% from 18 to 30 Å, one on Pb(100) by ±10% from 18 to 24 Å, and one on Pb(111) by ±13% from 18 to 36 Å. On wide terraces of Cu and Ag, a k-mesh 1.7 times as dense each way moved them by 1 to 3%. Relaxing in each method moved those on Cu, Ru, Mo and TiN(100) by at most 0.5%. None of 13 steps found a lower structure when shaken in a cell twice as long.", "step_energy_meV_per_period": {"r²SCAN+rVV10": 218, "PBEsol": 227, "RPBE": 163, "LDA": 242}, "step_energy_meV_per_ang": {"r²SCAN+rVV10": 81.1, "PBEsol": 85.0, "RPBE": 60.0, "LDA": 91.3}, "agreement": "The methods agree on its sign, and their range is 37% of their mean.", "changes_in_PBEsol's_energy_per_period_in_numerical_checks": {"a slab about 13 Å thick in place of 18": "+0 meV (0%)", "a k-mesh about 1.25 times as coarse each way": "+2 meV (1%)", "the two flat slabs of the nearest thicknesses in place of the line through all": "+5 meV (2%)"}, "trial_with_spin": "In r²SCAN+rVV10, on the relaxation's k-mesh and begun with 1 μB on each transition-metal atom, the thinner slab kept no moment over 0.05 μB.", "vicinal_face's_surface_energy_J_per_m2": {"r²SCAN+rVV10": 3.091, "PBEsol": 2.936, "RPBE": 2.205, "LDA": 3.141}, "vicinal_face's_work_function_eV": {"r²SCAN+rVV10": 4.98, "PBEsol": 5.02, "RPBE": 4.71, "LDA": 5.29}, "step_dipole_debye_per_period": {"r²SCAN+rVV10": 0.106, "PBEsol": 0.097, "RPBE": 0.089, "LDA": 0.094}, "change_in_PBEsol's_dipole_on_the_thinner_slab": "+0.011 debye (11%)", "in_PBEsol": {"missing_neighbours_per_period_beyond_the_terraces'": 1.0, "estimate_from_the_terrace's_energy_and_square_roots_of_neighbour_counts_meV_per_period": 332, "fall_in_the_step's_energy_by_relaxation_meV_per_period": 52, "slab": {"face": "(5 -1 1)", "atoms": {"Rh": 24}, "thickness_in_the_terrace's_layers": 9.6, "cell_ang": [[2.669, 0.0, 0.0], [1.334, 6.933, 0.0], [0.0, 0.0, 28.7]], "upper_face's_atoms_that_lack_neighbours": ["Rh at 2.67 1.79 22.56; 7 neighbours; moved by +0.00 -0.01 -0.14; bonds -1.9%; d centre -2.30 eV", "Rh at 1.33 6.18 21.89; 8 neighbours; moved by +0.00 +0.01 -0.09; bonds -1.4%; d centre -2.44 eV", "Rh at 1.33 3.62 21.30; 10 neighbours; moved by +0.00 +0.02 +0.05; bonds -0.4%; d centre -2.73 eV"]}}, "terrace's_surface_energy_J_per_m2": {"r²SCAN+rVV10": 3.018, "PBEsol": 2.847, "RPBE": 2.15, "LDA": 3.044}, "terrace's_work_function_eV": {"r²SCAN+rVV10": 5.19, "PBEsol": 5.22, "RPBE": 4.89, "LDA": 5.48}, "bulk_lattices_ang": {"r²SCAN+rVV10": {"a": 3.795}, "PBEsol": {"a": 3.774}, "RPBE": {"a": 3.848}, "LDA": {"a": 3.754}}, "run_times": ["r²SCAN+rVV10 fit of a bulk lattice, in VASP (1 atoms): 94 s on 16 vCPUs (AMD EPYC).", "PBEsol fit of a bulk lattice, in VASP (1 atoms): 28 s on 16 vCPUs (Intel Xeon).", "RPBE fit of a bulk lattice, in VASP (1 atoms): 28 s on 16 vCPUs (AMD EPYC).", "LDA fit of a bulk lattice, in VASP (1 atoms): 46 s on 16 vCPUs (AMD EPYC).", "PBEsol relaxation of a slab, in VASP, 13 runs (4 to 24 atoms): 57 to 825 s each on 16 vCPUs (AMD EPYC, Intel Xeon).", "r²SCAN+rVV10 single point of a slab, in VASP, 13 runs (4 to 24 atoms): 177 to 1,535 s each on 16 vCPUs (AMD EPYC, Intel Xeon).", "PBEsol single point of a slab, in VASP, 14 runs (4 to 24 atoms): 65 to 807 s each on 16 vCPUs (AMD EPYC, Intel Xeon).", "RPBE single point of a slab, in VASP, 12 runs (4 to 24 atoms): 51 to 1,303 s each on 16 vCPUs (AMD EPYC).", "LDA single point of a slab, in VASP, 12 runs (4 to 24 atoms): 69 to 959 s each on 16 vCPUs (AMD EPYC, Intel Xeon)."]}